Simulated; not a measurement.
{"formula": "Ba5(AsO4)3S", "space_group": "P2_1/m", "property": "band gap", "method": {"name": "HSE06, without phonons or spin–orbit coupling", "program": "dft", "known_error": "We have no test on such magnets, and in our tests on 44 magnetic insulators of 3d metals HSE06 missed the measured gap by 0.7 eV on average."}, "notes": ["Coordinates of k are in the reciprocal axes of the conventional cell.", "The remaining notes are on the crystal's structure and ground state.", "r²SCAN can choose the wrong magnetic order, or give one to a crystal that really has none."], "caution": "The crystal's structure or ground state is in some doubt; see the notes after the results.", "structure": {"cell": {"a": 10.43, "b": 7.821, "c": 10.609, "beta": 119.07}, "sites": [["Ba", "2e", 0.0247, 0.25, 0.2625], ["Ba", "2e", 0.2499, 0.25, 0.9953], ["Ba", "2e", 0.7434, 0.25, 0.7518], ["Ba", "4f", 0.3314, 0.0015, 0.6669], ["As", "2e", 0.4113, 0.25, 0.3744], ["As", "2e", 0.6365, 0.25, 0.0321], ["As", "2e", 0.9629, 0.25, 0.5888], ["O", "2e", 0.1483, 0.25, 0.6664], ["O", "2e", 0.3367, 0.25, 0.485], ["O", "2e", 0.5202, 0.25, 0.8521], ["O", "2e", 0.5408, 0.25, 0.1239], ["O", "2e", 0.5971, 0.25, 0.4696], ["O", "2e", 0.8808, 0.25, 0.4055], ["O", "4f", 0.0985, 0.574, 0.3643], ["O", "4f", 0.2527, 0.5758, 0.9149], ["O", "4f", 0.361, 0.0753, 0.2667], ["S", "2a", 0, 0, 0]], "relaxed_in": "r²SCAN", "starting_structure": "a calculated one from the Materials Project"}, "values": {"band_gap_eV": 1.45, "gap_type": "direct", "valence_top_at": "zone-boundary point k = (0.5, 0, −0.5)", "conduction_bottom_at": "zone-boundary point k = (0.5, 0, −0.5)", "least_direct_gap_eV": 1.45, "sizes_of_the_largest_moments_within_atomic_spheres_μB": {"S": 0.77}}, "ground_state": {"method": "r²SCAN", "program": "dft", "energy_above_hull_meV_per_atom": 64, "band_gap_eV": 0.56, "magnetic_order": "ferromagnetic", "kind_of_order_is_decided_in_this_method": false}, "notes_on_the_results": {"notes": ["Both edges belong to the minority spin.", "The valence bands are as high at the zone-boundary point k = (0, 0, 0.5), to within 0.01 eV.", "The remaining notes are on the crystal's structure and ground state.", "The crystal's relaxation began in space group P6_3/m with 42 atoms in the primitive cell, and didn't keep that symmetry.", "The magnetic order is undecided, since the lowest states are too close to rank with confidence."]}, "run_times": {"this_property": ["HSE06 single point with band energies (42 atoms, 12 k-points, bands at 5 k-points, spin-polarised): 97 s on 32 vCPUs (AMD EPYC)."]}}